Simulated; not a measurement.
{"formula": "LiZnNbO4", "space_group": "P4_322", "property": "lattice thermal conductivity", "of": {"temperature_K": 300}, "method": {"name": "the phonons' Boltzmann equation with three-phonon, four-phonon and isotope scattering, and wave-like tunnelling between branches, on forces from r²SCAN", "program": "The DFT code, phono3py 4.13 and FourPhonon 1.3, with our own scripts for the force constants", "known_error": "In our test of r²SCAN near 300 K on 44 crystals that are bonded in three dimensions, it lay typically 13% above single crystals' measured values and 50% above polycrystals', and one in ten was off by a factor of 2."}, "notes": ["The conductivity is a mean over directions, for the perfect lattice as it is at 0 K, whether or not that survives to this temperature.", "The force constants were fitted to the forces in 50 randomly displaced supercells, with Born charges found by perturbation theory with r²SCAN.", "The strongest bonds set the cubic forces' share, which says little of a loosely held atom.", "The carriers' medians are weighted by the heat that each mode carries, and that of the free path needn't be the product of the other two. These medians follow whichever modes still carry the heat, so more scattering can raise them.", "Branches are counted from the lowest at each wavevector.", "The phonons' mesh has 245 wavevectors, and a listed mode's share of the heat is that of all its equivalent wavevectors together. The modes nearest Γ also stand for the longer waves that the mesh misses, so their shares, and those of the lowest frequencies, depend on the mesh.", "Tunnelling between branches is in the conductivity, and is left out of the shares of the heat and of the medians.", "An element's sites are numbered in the order in which the structure lists them.", "Wavevectors q are in the reciprocal axes of the conventional cell.", "The remaining notes are on the crystal's structure and ground state.", "In a wide-gap oxide of Ti, V, Nb, Ta, Mo or W, the gap in r²SCAN is typically 0 to 15% below the measured edge of absorption, by our tests."], "structure": {"cell": {"a": 6.075, "c": 8.356}, "sites": [["Li", "4a", 0, 0.2153, 0], ["Zn", "4c", 0.2589, 0.2589, 0.625], ["Nb", "4b", 0.5, 0.2128, 0], ["O", "8d", 0.0163, 0.2631, 0.2529], ["O", "8d", 0.2657, 0.4816, 0.0159]], "relaxed_in": "r²SCAN", "starting_structure": "a measured one from the Crystallography Open Database"}, "values": {"conductivity_W_per_m_K": 5.1, "conductivity_by_axis_W_per_m_K": {"a": 4.9, "b": 4.9, "c": 5.4}, "isotopically_pure_conductivity_W_per_m_K": 5.1, "conductivity_in_100_nm_grains_W_per_m_K": 3.1, "conductivity_by_axis_within_one_100_nm_grain_W_per_m_K": {"a": 3.0, "b": 3.0, "c": 3.2}, "frequency_below_which_heat_is_carried_in_100_nm_grains_cm-1": {"50%": 63, "90%": 134}, "percent_of_heat_by_the_lowest_three_branches_in_100_nm_grains": 78, "lattice_thermal_diffusivity_mm2_per_s": 1.8, "isochoric_heat_capacity_MJ_per_m3_K": 2.87, "heat_carriers": {"median_free_path_nm": 61, "median_speed_km_per_s": 3.3, "median_lifetime_ps": 17, "percent_of_heat_capacity_that_carries_half_the_heat": 0.39}, "frequency_below_which_heat_is_carried_cm-1": {"50%": 51, "90%": 96}, "percent_of_heat_by_frequency_cm-1": {"0 to 40": 32, "40 to 60": 31, "60 to 80": 19, "80 to 100": 8, "100 to 120": 3, "120 to 140": 1, "140 to 160": 1, "over 160": 4}, "percent_of_heat_by_branch": {"1": 27, "2": 40, "3": 20, "4": 3, "5": 1, "6": 1, "7 to 84": 8}, "modes_that_carry_the_most_heat": [{"branch": 2, "at": "q = (1/7, 0, 0)", "equivalent_wavevectors": 4, "frequency_cm-1": 30, "speed_km_per_s": 3.7, "lifetime_ps": 83, "percent_of_heat": 9.8}, {"branch": 3, "at": "q = (1/7, 0, 0)", "equivalent_wavevectors": 4, "frequency_cm-1": 51, "speed_km_per_s": 6.2, "lifetime_ps": 19, "percent_of_heat": 6.2}, {"branch": 2, "at": "q = (0, 0, 1/5)", "equivalent_wavevectors": 2, "frequency_cm-1": 32, "speed_km_per_s": 3.7, "lifetime_ps": 92, "percent_of_heat": 5.8}, {"branch": 3, "at": "q = (1/7, 0, 1/5)", "equivalent_wavevectors": 8, "frequency_cm-1": 71, "speed_km_per_s": 5.8, "lifetime_ps": 10, "percent_of_heat": 5.3}, {"branch": 2, "at": "q = (1/7, 0, 1/5)", "equivalent_wavevectors": 8, "frequency_cm-1": 36, "speed_km_per_s": 3.2, "lifetime_ps": 33, "percent_of_heat": 5.1}, {"branch": 2, "at": "q = (1/7, 1/7, 1/5)", "equivalent_wavevectors": 8, "frequency_cm-1": 51, "speed_km_per_s": 3.4, "lifetime_ps": 26, "percent_of_heat": 4.2}, {"branch": 1, "at": "q = (1/7, 1/7, 0)", "equivalent_wavevectors": 4, "frequency_cm-1": 41, "speed_km_per_s": 3.5, "lifetime_ps": 44, "percent_of_heat": 4.0}, {"branch": 1, "at": "q = (0, 0, 1/5)", "equivalent_wavevectors": 2, "frequency_cm-1": 30, "speed_km_per_s": 3.7, "lifetime_ps": 63, "percent_of_heat": 3.9}], "heat_capacity_weighted_anharmonic_linewidth_percent_of_frequency": 3.5, "cubic_forces_at_classical_thermal_displacements_percent_of_harmonic": 17, "four_phonon_percent_of_heat_carrying_phonons_scattering": 10, "tunnelling_percent_of_conductivity": 10}, "ground_state": {"method": "r²SCAN", "program": "dft", "energy_above_hull_meV_per_atom": 0, "magnetic_order": "none"}, "notes_on_the_results": {"notes": ["The conductivity would be 10% higher without four-phonon scattering, and unchanged in the relaxation-time approximation.", "Our own correction for the longest sound waves, which phono3py's mesh samples poorly, gives 20% of the conductivity.", "The grains' walls are taken to scatter every phonon. The conductivity in grains includes 0.53 W/(m K) of tunnelling, which was calculated again with the walls' scattering added to the modes' widths. The values by axis within one grain include tunnelling.", "Tunnelling isn't calculated again for the mean values without four-phonon scattering and with one isotope of each element, but is held at 0.53 W/(m K).", "By the fitted force constants, the lowest optical mode at Γ is 92 cm⁻¹, moving the atoms mostly perpendicular to c, with 59% of its kinetic energy on Nb, 29% on Zn and 10% on O; and the lowest mode of the waves that double the cell, at X, is 60 cm⁻¹, moving the atoms mostly perpendicular to c, with 40% of its kinetic energy on Nb, 34% on Zn and 24% on O (15% on O2). A mode can be low because its atoms are heavy, so these shares needn't show which atom is held most loosely.", "A separate calculation of its harmonic spectrum, by frozen waves, found no imaginary mode at its own wavevectors."]}, "run_times": {"this_property": ["Drawing of randomly displaced supercells: 2 s on 4 vCPUs (AMD EPYC).", "r²SCAN single point, 54 runs: from 8 s (84 atoms, 4 k-points) to 35 s (140 atoms, 2×2×2 k-mesh) on 16 vCPUs, summing to 13 min.", "r²SCAN DFPT permittivity and Born charges with their ground state (28 atoms, 36 k-points, further k-points of its own for the field's response): 17 s on 16 vCPUs (AMD EPYC).", "phono3py and FourPhonon, phonon Boltzmann transport with three-phonon scattering and randomly sampled four-phonon processes, after a fit of force constants to given forces (28 atoms, 245 three-phonon q-points): 4.9 min on 16 vCPUs (AMD EPYC).", "Together these used 4.7 vCPU-hours."]}}